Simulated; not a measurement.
{"formula": "MgZn2Se3", "space_group": "Cc", "property": "spin–orbit splittings at the band edges", "method": {"name": "r²SCAN with spin–orbit coupling", "program": "dft", "known_error": "In our tests on 11 semiconductors with no atom heavier than tellurium, r²SCAN's split-off energies were typically 5% under the measured ones (in Carrier and Wei, arXiv:cond-mat/0403409), while its gaps are usually too narrow, and its spin splittings have had only one test against measurement (Sakano et al., arXiv:1205.3005)."}, "notes": ["The bands, and so the gap, were made self-consistent with spin–orbit coupling, with no atom moved.", "The remaining notes are on the crystal's structure and ground state.", "The gap in r²SCAN is typically 20 to 30% too narrow, by our tests."], "structure": {"cell": {"a": 7.051, "b": 12.24, "c": 7.043, "beta": 109.34}, "sites": [["Mg", "4a", 0, 0.0857, 0], ["Zn", "4a", 0.0008, 0.2526, 0.5004], ["Zn", "4a", 0.0018, 0.4172, 0.0004], ["Se", "4a", 0.3699, 0.4111, 0.1162], ["Se", "4a", 0.3714, 0.2432, 0.629], ["Se", "4a", 0.386, 0.0824, 0.1296]], "relaxed_in": "r²SCAN", "starting_structure": "a calculated one from the Alexandria database"}, "values": {"r²SCAN_gap_without_the_coupling_eV": 2.31, "r²SCAN_gap_with_the_coupling_eV": 2.19, "valence_top_at": "Γ", "conduction_bottom_at": "Γ", "valence_split_off_energy_eV": 0.37, "valence_spin_splitting_meV": 0, "valence_spin_splitting_coefficient_α_eV_Å": "under 0.05", "conduction_spin_splitting_meV": 0, "conduction_spin_splitting_coefficient_α_eV_Å": "under 0.05"}, "ground_state": {"method": "r²SCAN", "program": "dft", "energy_above_hull_meV_per_atom": 13, "magnetic_order": "none"}, "notes_on_the_results": {"notes": ["Without the coupling, the valence edge at Γ has three levels within 12 meV. With it, the second pair of levels there lies 8.1 meV lower than the first, and the third 373 meV lower. That fits one threefold level which the crystal field has split, with a split-off energy of 369 meV, though the levels' orbitals weren't examined.", "Without the coupling, the conduction edge isn't a threefold level that lies clear of the other bands, so it gets no split-off energy.", "Spins at the valence edge: the band's two branches lie within 1 meV of each other. Near Γ they have no splitting that is linear in k, or one with a coefficient under 0.05 eV Å.", "Spins at the conduction edge: the band's two branches lie within 1 meV of each other. Near Γ they have no splitting that is linear in k, or one with a coefficient under 0.05 eV Å."]}, "run_times": {"this_property": ["r²SCAN+SOC single point with band energies (12 atoms, 36 k-points, with a search for the band edges): 6.6 min on 16 vCPUs (AMD EPYC)."]}}